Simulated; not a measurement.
{"material": "amorphous Sb₁₇Ge₁₅Te₄₇S₂₁", "family": "selector and phase-change alloys", "design": {"base": "Te", "second": "Sb", "second_percent": 17, "third": "Ge", "third_percent": 15, "fourth": "S", "fourth_percent": 21}, "nominal_atomic_percent": {"Ge": 15.0, "S": 21.0, "Sb": 17.0, "Te": 47.0}, "method": "One cell of this glass, which learned potentials quenched from the melt and DFT then relaxed. One cell's values scatter about the glass's. The melts were cooled under a load, which was chosen to bring six trial glasses near their measured densities. So fast a quench leaves more disorder than a real glass has, and the composition may really crystallise or unmix. VASP then calculated the cells in r²SCAN+rVV10 at one k-point, without spin. A learned potential proposes how the ions follow a strain or a field, and directions in which it slides are pinned. That can leave one cell's modulus a fifth too high. The moduli are Voigt's averages, an upper bound. Neighbours are counted within 0.4 Å of the sum of their covalent radii but not across four-membered rings, and their means are over the atoms. The mean bond length averages each kind of bond's median. The formation energy is from the elements' crystals and molecules, with no correction. The electrons' responses are plain r²SCAN's. The spectrum is of independent electrons on a finer mesh, with the empty bands raised by HSE06's shift. Tauc's line is fitted where α is 100,000 to 400,000 per cm. The index is at 1550 nm, from that spectrum alone. The index leaves out the defects' absorption, below the Tauc gap or under 0.25 eV in r²SCAN. A nearly gapless cell's index can be a fifth from the others'.", "check_against_measurements": {"summary": "Against measurements on chalcogenide films and glasses, this method's mean error, and its root-mean-square error in a change, were: density 3% low and 4% (32 cases, and 1 with no value); Young's modulus 14% low and 20% (32 cases); index 7% high and 11% (18 cases); dielectric constant κ 4% high and 24% (8 cases, and 2 with no value); Tauc gap 22% low and 29% (27 cases). Over amorphous materials of all sorts, they were 1% high and 2% for 50 bond lengths, and 1% high and 13% for 53 coordination numbers. Between like materials the Tauc gap did no better than predicting no change. There were too few cases to judge dielectric constant κ. No formation energy or thermal conductivity was compared.", "properties": {"density": {"bar": "met", "least_change_taken_as_resolved": "10%"}, "Young's modulus": {"bar": "missed, with an error in a change of 20%, against a bar of 13% and 44% for predicting no change", "least_change_taken_as_resolved": "22%"}, "refractive index": {"bar": "missed, with an error in a change of 11%, against a bar of 3.5% and 22% for predicting no change", "least_change_taken_as_resolved": "13%"}, "mean bond length": {"bar": "missed, with an error in a change of 2.7% among films, against a bar of 2% and 22% for predicting no change", "least_change_taken_as_resolved": "4%"}, "mean coordination number": {"bar": "missed, with an error in a change of 13% (15% among films), against a bar of 10% and 69% for predicting no change", "least_change_taken_as_resolved": "17%"}}, "failed": {"Tauc gap, between like materials": "an error in a change of 29%, against a bar of 9% and 24% for predicting no change"}}, "atoms_in_the_cell": {"Ge": 15, "S": 21, "Sb": 18, "Te": 48}, "density_g_per_cm3": 4.936, "youngs_modulus_gpa": 16.502, "mean_coordination": 2.549, "mean_bond_length_angstrom": 2.633, "formation_energy_ev_per_atom": -0.06, "static_dielectric_constant": 22.414, "refractive_index": 3.579, "tauc_gap_ev": 1.019, "bulk_modulus_gpa": 14.721, "shear_modulus_gpa": 6.283, "electronic_dielectric_constant": 11.474, "hse06_gap_between_levels_at_gamma_ev": 0.917, "failures": [], "structure_from_the_learned_potential": {"cubic_cell_side_angstrom": 14.806, "positions_angstrom": {"Ge": [[3.3, 11.74, 13.06], [3.296, 7.212, 3.899], [0.996, 7.632, 1.338], [0.775, 11.274, 0.66], [5.991, 10.502, 14.707], [5.507, 4.179, 4.7], [10.199, 13.286, 0.66], [14.023, 5.626, 13.579], [8.797, 4.365, 3.916], [1.487, 10.372, 3.827], [0.41, 2.734, 11.168], [4.833, 10.95, 9.989], [10.432, 1.458, 2.782], [6.59, 12.634, 1.042], [7.576, 5.959, 10.895]], "S": [[4.92, 13.218, 13.048], [0.933, 8.712, 8.538], [0.125, 8.691, 3.125], [3.902, 9.915, 14.167], [2.471, 11.349, 2.09], [13.622, 11.829, 1.489], [1.393, 12.693, 13.86], [3.137, 9.255, 4.899], [8.034, 13.692, 14.449], [6.597, 8.687, 1.077], [8.33, 0.752, 3.073], [10.809, 3.384, 3.895], [5.326, 8.803, 10.274], [3.179, 7.269, 1.65], [10.202, 4.311, 8.329], [5.13, 1.924, 13.286], [11.829, 1.728, 6.725], [2.798, 11.2, 10.982], [7.447, 3.311, 5.361], [10.21, 1.196, 9.823], [7.233, 10.33, 12.872]], "Sb": [[13.914, 9.648, 10.016], [11.713, 6.823, 3.771], [12.623, 14.235, 6.508], [10.831, 6.712, 8.13], [5.567, 8.207, 7.9], [1.537, 14.661, 3.789], [12.541, 9.558, 1.403], [2.188, 14.029, 7.429], [9.467, 1.298, 7.389], [3.551, 0.227, 14.207], [3.87, 3.935, 13.922], [6.267, 11.81, 6.336], [8.066, 8.102, 13.577], [11.596, 3.617, 10.248], [7.682, 1.343, 0.782], [8.856, 9.15, 2.459], [8.179, 1.585, 11.272], [14.358, 8.628, 6.523]], "Te": [[2.813, 5.466, 7.338], [1.384, 0.369, 11.571], [5.142, 3.442, 2.204], [1.533, 6.5, 12.524], [2.31, 2.635, 3.121], [4.156, 14.594, 5.524], [2.641, 4.221, 11.213], [14.263, 5.572, 1.408], [1.358, 5.919, 5.083], [11.887, 6.942, 12.723], [8.99, 4.118, 12.201], [6.609, 14.396, 8.457], [9.785, 13.397, 6.578], [10.395, 6.82, 1.226], [14.05, 0.683, 2.002], [1.606, 2.548, 0.415], [11.644, 13.655, 13.249], [3.843, 11.176, 7.612], [0.37, 11.986, 5.413], [10.075, 10.452, 0.218], [12.17, 9.894, 7.816], [12.928, 6.356, 10.162], [0.437, 9.088, 14.038], [9.14, 8.025, 10.806], [11.406, 11.196, 11.958], [12.671, 14.0, 9.554], [10.561, 1.721, 0.21], [7.734, 4.596, 1.532], [0.448, 1.146, 6.048], [5.812, 6.459, 12.767], [7.029, 12.471, 10.344], [12.034, 14.302, 3.484], [3.223, 0.924, 9.591], [0.052, 12.33, 9.792], [13.518, 3.097, 13.093], [5.756, 6.795, 4.622], [6.608, 5.578, 8.519], [7.928, 11.968, 3.195], [13.983, 2.641, 8.902], [13.204, 5.988, 6.736], [10.371, 12.308, 9.601], [6.426, 2.414, 9.272], [11.528, 9.706, 4.095], [7.914, 9.652, 7.268], [9.267, 6.613, 5.183], [3.837, 3.011, 6.346], [5.053, 14.515, 1.897], [5.5, 10.588, 3.895]]}}, "structure_relaxed_by_dft": {"cubic_cell_side_angstrom": 15.023, "positions_angstrom": {"Ge": [[3.419, 11.957, 13.372], [3.289, 7.307, 3.945], [1.152, 7.774, 1.228], [0.944, 11.319, 0.796], [6.205, 10.823, 14.931], [5.573, 4.175, 4.732], [10.293, 13.63, 0.975], [14.281, 5.66, 13.701], [8.927, 4.627, 4.028], [1.552, 10.564, 3.921], [0.581, 2.572, 11.206], [4.773, 11.116, 10.137], [10.434, 1.735, 2.782], [6.729, 12.912, 1.127], [7.698, 6.072, 11.141]], "S": [[5.051, 13.456, 13.269], [0.635, 8.622, 8.616], [0.252, 8.927, 2.958], [4.097, 10.19, 14.552], [2.432, 11.937, 2.445], [13.9, 12.208, 1.405], [1.578, 12.898, 14.241], [3.232, 9.368, 4.901], [8.167, 14.067, 14.827], [6.859, 9.034, 1.09], [8.392, 0.927, 3.206], [10.91, 3.577, 4.016], [5.333, 9.001, 10.58], [3.306, 7.294, 1.701], [10.289, 4.091, 8.477], [5.25, 1.908, 13.506], [11.886, 1.559, 6.786], [2.854, 11.445, 11.282], [7.592, 3.57, 5.492], [10.302, 0.882, 9.858], [7.425, 10.718, 13.056]], "Sb": [[13.831, 9.734, 9.911], [11.884, 6.977, 3.657], [12.659, 14.32, 6.329], [11.0, 6.473, 8.166], [5.417, 8.202, 8.232], [1.506, 0.216, 3.665], [12.902, 9.979, 1.293], [2.024, 14.013, 7.325], [9.546, 1.015, 7.43], [3.635, 0.227, 14.327], [3.771, 3.912, 13.745], [6.127, 11.805, 6.481], [8.337, 8.473, 13.666], [11.758, 3.443, 10.35], [7.492, 1.377, 0.939], [9.092, 9.516, 2.416], [8.396, 1.362, 11.423], [14.406, 8.615, 6.496]], "Te": [[2.659, 5.302, 7.259], [1.418, 0.136, 11.669], [5.475, 3.604, 2.153], [1.442, 6.598, 12.687], [2.405, 2.853, 2.892], [4.022, 14.6, 5.428], [2.796, 3.943, 11.046], [14.506, 5.763, 1.32], [1.281, 6.021, 5.015], [12.112, 6.877, 12.87], [8.895, 3.989, 12.336], [6.621, 14.568, 8.41], [9.921, 13.372, 6.683], [10.446, 7.084, 1.191], [14.194, 1.87, 2.726], [1.55, 2.678, 0.179], [11.84, 14.546, 14.008], [3.684, 11.109, 7.766], [0.162, 11.646, 5.721], [10.379, 10.892, 0.215], [12.074, 9.767, 7.724], [13.07, 6.141, 10.335], [0.851, 9.079, 14.023], [9.298, 8.116, 10.936], [12.834, 12.074, 13.034], [12.837, 13.95, 9.573], [10.452, 2.163, 0.246], [7.864, 5.142, 1.708], [0.42, 1.105, 6.095], [6.186, 6.7, 13.185], [6.962, 12.637, 10.335], [12.275, 14.935, 3.271], [3.244, 0.295, 9.63], [0.043, 12.301, 9.611], [13.892, 3.091, 13.131], [5.676, 6.791, 4.823], [6.662, 5.669, 8.819], [7.988, 12.272, 3.347], [14.186, 2.437, 9.032], [13.284, 5.828, 6.696], [11.24, 11.946, 10.804], [6.364, 2.052, 9.671], [11.887, 9.866, 3.984], [7.72, 9.635, 7.422], [9.476, 6.91, 5.2], [3.789, 2.939, 6.249], [5.102, 14.758, 1.933], [5.642, 10.702, 3.921]]}}, "run_times": ["melt and quench on a learned NEP in LAMMPS, and an anneal on PET-MAD-S 1.6, 6 runs (98 to 102 atoms): 1,481 to 1,563 s each on 4 vCPUs (AMD EPYC).", "r²SCAN+rVV10 relaxation in VASP, 6 runs (98 to 102 atoms): 431 to 2,203 s each on 16 vCPUs (Intel Xeon).", "r²SCAN response to a field in VASP, 4 runs (98 to 102 atoms): 1,371 to 12,313 s each on 16 vCPUs (AMD EPYC, Intel Xeon).", "r²SCAN+rVV10 force constants in VASP, 3 runs (98 to 102 atoms): 508 to 879 s each on 16 vCPUs (AMD EPYC, Intel Xeon).", "r²SCAN+rVV10 elastic constants in VASP, 6 runs (98 to 102 atoms): 858 to 1,607 s each on 16 vCPUs (AMD EPYC, Intel Xeon).", "HSE06 levels in VASP, 4 runs (98 to 102 atoms): 191 to 247 s each on 16 vCPUs (Intel Xeon).", "r²SCAN optical spectrum in VASP, 4 runs (98 to 102 atoms): 481 to 711 s each on 16 vCPUs (Intel Xeon)."]}